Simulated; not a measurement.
{"formula": "CaCoRhSi2", "space_group": "I-4m2", "property": "orbital make-up of the electronic states", "method": {"name": "r²SCAN, with Löwdin's projections of the states", "program": "our DFT code", "known_error": "In our tests on 61 crystals, our DFT code and VASP agreed within 0.05 eV on a centre and 1 point on a share nine times in ten, but another choice of orbitals often changes a share by 10 to 60% of itself, and typically moves a centre by 0.1 eV, or by 0.3 for an early metal's d and 0.7 for a metal's p."}, "notes": ["Our DFT code projects the states on free atoms' orbitals, made orthogonal by Löwdin's method, and our own script averages over energy, so counts and shares are approximate.", "A shell's centre is the mean energy of the middle 80% of its filled states, over all its element's atoms, and its marks are the means around their 10% and 90% points. Its count includes its share of the bonds, so a formally empty shell has one too.", "Energies are from the Fermi level, and states are counted down to −12 eV, or −17 for Si 3p. A shell may have gaps between its marks, so its centre is a mean and needn't be a level. Weight in a distant band can pull a mark far out, and the centre too.", "Densities of states are of both spins, and are converged to about 5%, except beside narrow peaks and in dips. Those at the Fermi level are averaged over about 0.1 eV, so beside a steep edge they take in its tail.", "The rest of the states lies in shells that aren't named, such as most elements' outer s, or in no orbital, as between the atoms. Most metals' empty p shells aren't projected on, so their neighbours' counts and shares take in part of that weight.", "The empty d shell of Ca is projected on for the shares, and not for the counts.", "The d shell of Ca is wide enough to take in part of the neighbours' states, so its weight at the Fermi level can be too high.", "The remaining notes are on the crystal's structure and ground state.", "r²SCAN puts the magnetic metals Cr, Fe and Co too low in energy beside many of their compounds, so one that has been made can seem unstable, most of all where that element is among its competing phases."], "values": {"filled_shells": {"Co 3d": {"electrons_per_atom": 8.0, "centre_eV": -1.81, "lower_mark_eV": -3.5, "upper_mark_eV": -0.8}, "Rh 4d": {"electrons_per_atom": 8.5, "centre_eV": -3.55, "lower_mark_eV": -5.6, "upper_mark_eV": -1.5}, "Si 3p": {"electrons_per_atom": 3.1, "centre_eV": -3.6, "lower_mark_eV": -6.1, "upper_mark_eV": -1.2}}, "states_at_the_fermi_level_per_eV_per_atom": 0.31, "mean_states_per_eV_per_atom_in_ranges_from_the_fermi_level": {"−1.5 to 0 eV": 0.7, "−0.3 to 0 eV": 0.31, "0 to 0.3 eV": 0.36, "0 to 1.5 eV": 0.52}, "shares_at_the_fermi_level_percent": {"Co 3d": 30, "Si 3p": 26, "Ca 3d": 15, "Rh 4d": 14, "the rest": 15}, "states_at_the_fermi_level_per_eV_per_atom_of_its_element": {"Ca 3d": 0.22, "Co 3d": 0.46, "Rh 4d": 0.22, "Si 3p": 0.2}}, "structure": {"cell": {"a": 3.974, "c": 9.967}, "sites": [["Ca", "2a", 0, 0, 0], ["Co", "2c", 0, 0.5, 0.25], ["Rh", "2d", 0, 0.5, 0.75], ["Si", "4e", 0, 0, 0.3707]], "relaxed_in": "r²SCAN", "starting_structure": "a calculated one from the Open Quantum Materials Database"}, "ground_state": {"method": "r²SCAN", "program": "our DFT code", "energy_above_hull_meV_per_atom": 21, "magnetic_order": "none"}, "notes_on_the_results": {"notes": ["Within 1.5 eV of the Fermi level the density of states, per eV and atom and averaged over about 0.1 eV, is highest (1.65) at −1.30 eV. It stays above half of that from −2.63 to −1.12 eV, which reaches beyond those 1.5 eV. Within 1.5 eV of the Fermi level it is lowest (0.31) at −0.05 eV."]}, "run_times": {"this_property": ["Our DFT code, r²SCAN single point with density of states, 2 runs (5 atoms, 10×10×10 k-mesh, 18×18×18 k-mesh for the density of states): 43 to 59 s each on 4 vCPUs (AMD EPYC).", "Of these, the runs added for the analysis of the shells (methods run: r²SCAN) used 2.9 vCPU-minutes.", "Of these, the runs added for the analysis of the Fermi level (methods run: r²SCAN) used 3.9 vCPU-minutes.", "A calculation may also rest on runs that weren't added for it."]}}